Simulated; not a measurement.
{"material": "amorphous Si₀.₉Hf₀.₁O₂ on 3C-SiC", "family": "amorphous insulators on silicon, germanium and other cubic channels", "design": {"channel": "3C-SiC", "host": "Si", "guest": "Hf", "share": 0.1, "nitrogen": 0}, "what": "one cell of amorphous Si₀.₉Hf₀.₁O₂", "formula": "Hf4O76Si34", "method": "Quenched from the melt with the learned potential PET-MAD, which also gave the vibrations, and relaxed with its cell in r²SCAN (our DFT code). The gap with vibrations is from one snapshot, so its difference from the gap at rest is noisy. A gap is at Γ. It passes over one filled level for every 20 anions, and up to as many empty ones that are spread over fewer than ten atoms. The optical permittivity is from r²SCAN in VASP.", "check_against_measurements": {"summary": "This method failed its check, against internal photoemission from one group on 12 channels and photoemission from seven groups on silicon. Between channels, a change in the insulator's conduction edge over the channel's valence edge was 0.68 eV off (root mean square), where 0.5 was allowed and predicting no change gives 0.70. A change of insulator was 0.69 eV off for electrons, against 0.64, and 0.87 for holes, against 0.92. Without silica, both were about twice as far off as predicting no change. Against internal photoemission, the conduction edges of insulators other than silica lay 0.5 eV too low on silicon, on average, and 0.5 eV too high on germanium. Barriers for holes were 0.7 eV too high on average, and Al₂O₃'s and HfO₂'s on silicon 0.9 to 2.3 eV too high. Nine of the alloy channels weren't compared, SiGe among them. The channel's gap, which the barrier for electrons subtracts, is unchecked, as are the density, the permittivity and the bonds.", "properties": {}}, "caveats": ["By our own rule, a cell is partly crystallised if its cations' strongest Bragg peak is over half a perfect crystal's. Glassy ones have 0.15 to 0.4 of it, and some lie between.", "The hybrid's gaps of these glasses can miss those of real films by about 2 eV either way. Silica's is 9.9 eV against a measured 8.9 (Afanas'ev and Stesmans, 2000)."], "quench_ps": 13.8, "partly_crystallised": false, "density_g_cm3": 2.976, "optical_permittivity_zz": 2.368, "gap_ev": {"r2scan": 5.669, "hse06": 6.816, "dielectric_dependent_pbe0": 9.353, "dielectric_dependent_pbe0_with_vibrations": 9.109}, "cations": {"Hf": {"anions_around": 5.75, "median_bond_angstrom": 2.044}, "Si": {"anions_around": 4.0, "median_bond_angstrom": 1.623}}, "largest_force_left_ev_angstrom": 0.038, "structure_from_learned_potential": {"lattice_angstrom": [[11.798, 0.0, 0.0], [0.0, 11.798, 0.0], [0.0, 0.0, 11.798]], "sites_fractional": [["O", 0.7986, 0.6619, 0.4208], ["O", 0.8845, 0.2769, 0.4479], ["O", 0.9852, 0.6221, 0.9597], ["Si", 0.5331, 0.7965, 0.3545], ["Si", 0.1199, 0.1025, 0.8055], ["O", 0.1554, 0.5998, 0.5787], ["O", 0.7992, 0.1779, 0.2714], ["Si", 0.1496, 0.8619, 0.2198], ["Si", 0.9268, 0.9659, 0.5191], ["O", 0.4121, 0.3362, 0.1346], ["Si", 0.0012, 0.5142, 0.8743], ["O", 0.1697, 0.1031, 0.4626], ["O", 0.8586, 0.7726, 0.0729], ["Si", 0.169, 0.1825, 0.5772], ["Si", 0.4652, 0.8309, 0.9273], ["Si", 0.6694, 0.4797, 0.1582], ["Si", 0.6603, 0.7206, 0.8343], ["O", 0.0549, 0.9193, 0.5125], ["Si", 0.123, 0.6397, 0.7044], ["O", 0.5403, 0.2341, 0.6108], ["O", 0.2698, 0.2748, 0.5728], ["O", 0.4238, 0.8464, 0.4172], ["Si", 0.5362, 0.4927, 0.7867], ["Si", 0.2698, 0.0861, 0.1684], ["O", 0.0142, 0.8685, 0.2051], ["O", 0.4082, 0.8663, 0.0477], ["O", 0.1085, 0.4294, 0.8934], ["Hf", 0.4541, 0.5179, 0.3354], ["O", 0.8955, 0.0535, 0.418], ["Si", 0.9349, 0.1646, 0.6745], ["O", 0.5582, 0.0135, 0.07], ["O", 0.2176, 0.2019, 0.2307], ["O", 0.6822, 0.1788, 0.0899], ["O", 0.4412, 0.4718, 0.6867], ["O", 0.1273, 0.9738, 0.8495], ["Si", 0.9768, 0.3651, 0.3948], ["Si", 0.5843, 0.1175, 0.5508], ["O", 0.1833, 0.7277, 0.1904], ["O", 0.7551, 0.278, 0.9052], ["O", 0.8441, 0.858, 0.5125], ["O", 0.959, 0.8326, 0.8845], ["O", 0.679, 0.3584, 0.222], ["O", 0.6935, 0.1413, 0.4694], ["Si", 0.8041, 0.378, 0.9778], ["O", 0.0321, 0.303, 0.2854], ["O", 0.4819, 0.4971, 0.9145], ["O", 0.664, 0.83, 0.7482], ["O", 0.1918, 0.898, 0.3459], ["O", 0.19, 0.9747, 0.1468], ["O", 0.3793, 0.7435, 0.8677], ["Si", 0.601, 0.1216, 0.9976], ["Si", 0.1743, 0.9645, 0.4646], ["O", 0.3867, 0.0263, 0.2181], ["O", 0.4912, 0.9357, 0.8405], ["O", 0.5835, 0.7605, 0.9428], ["O", 0.8911, 0.4391, 0.8939], ["O", 0.188, 0.1004, 0.6866], ["O", 0.3116, 0.1384, 0.0481], ["O", 0.1067, 0.2924, 0.0669], ["Hf", 0.6767, 0.2296, 0.7699], ["Si", 0.9069, 0.7858, 0.1995], ["O", 0.7103, 0.4699, 0.0273], ["Hf", 0.4174, 0.3604, 0.5663], ["O", 0.4986, 0.2128, 0.9659], ["O", 0.0374, 0.2245, 0.5994], ["O", 0.1701, 0.776, 0.9309], ["O", 0.8999, 0.4716, 0.3576], ["O", 0.6047, 0.6124, 0.7709], ["O", 0.2813, 0.9374, 0.5459], ["O", 0.1761, 0.2033, 0.8779], ["O", 0.7428, 0.5704, 0.2282], ["O", 0.5247, 0.6604, 0.365], ["Si", 0.2014, 0.5931, 0.2324], ["Si", 0.7565, 0.2562, 0.1705], ["Si", 0.8155, 0.1642, 0.4055], ["Si", 0.5687, 0.9264, 0.7255], ["O", 0.8163, 0.2298, 0.6782], ["O", 0.5091, 0.396, 0.4311], ["Si", 0.4711, 0.9419, 0.1458], ["Si", 0.1772, 0.5196, 0.4698], ["O", 0.3117, 0.4814, 0.4582], ["Si", 0.3858, 0.2515, 0.0309], ["O", 0.4797, 0.8799, 0.6314], ["Si", 0.8468, 0.5874, 0.3156], ["O", 0.8119, 0.8365, 0.2845], ["O", 0.1665, 0.4561, 0.1962], ["O", 0.3375, 0.5709, 0.22], ["Si", 0.4154, 0.9308, 0.5231], ["O", 0.9891, 0.1445, 0.7991], ["O", 0.2267, 0.61, 0.7891], ["Si", 0.0889, 0.843, 0.8428], ["O", 0.8541, 0.3205, 0.0952], ["O", 0.6182, 0.3858, 0.7724], ["O", 0.1561, 0.601, 0.3613], ["O", 0.6446, 0.8332, 0.4252], ["O", 0.5372, 0.5191, 0.1704], ["O", 0.7863, 0.6907, 0.8777], ["O", 0.0837, 0.4162, 0.468], ["Si", 0.8966, 0.7289, 0.9489], ["O", 0.9417, 0.6608, 0.2477], ["O", 0.0136, 0.5662, 0.7474], ["O", 0.651, 0.0942, 0.8753], ["Si", 0.1362, 0.316, 0.1984], ["Si", 0.2637, 0.6795, 0.902], ["Hf", 0.3995, 0.4915, 0.0558], ["O", 0.3046, 0.348, 0.962], ["O", 0.0992, 0.776, 0.7203], ["O", 0.2764, 0.5946, 0.0073], ["Si", 0.7755, 0.7976, 0.412], ["O", 0.9093, 0.0349, 0.6342], ["O", 0.6226, 0.0425, 0.6647], ["O", 0.4793, 0.0511, 0.4915], ["O", 0.5341, 0.8526, 0.2292], ["Si", 0.1668, 0.3193, 0.9471]]}, "structure_after_r2scan": {"lattice_angstrom": [[12.017, 0.116, 0.306], [0.116, 11.061, -0.235], [0.306, -0.235, 12.125]], "sites_fractional": [["O", 0.8228, 0.6642, 0.4128], ["O", 0.8759, 0.3009, 0.4602], ["O", 0.9673, 0.6261, 0.9528], ["Si", 0.5322, 0.7598, 0.3545], ["Si", 0.13, 0.112, 0.8017], ["O", 0.1672, 0.5861, 0.5799], ["O", 0.7792, 0.2045, 0.2954], ["Si", 0.1413, 0.8675, 0.2125], ["Si", 0.9229, 0.9734, 0.5193], ["O", 0.4243, 0.3505, 0.1516], ["Si", 0.013, 0.5045, 0.8847], ["O", 0.1626, 0.1155, 0.4652], ["O", 0.8497, 0.7961, 0.0694], ["Si", 0.1607, 0.2003, 0.579], ["Si", 0.459, 0.8346, 0.9267], ["Si", 0.673, 0.5077, 0.1454], ["Si", 0.6589, 0.7191, 0.8238], ["O", 0.0483, 0.9177, 0.499], ["Si", 0.1331, 0.6222, 0.7063], ["O", 0.4877, 0.2304, 0.5935], ["O", 0.2485, 0.3063, 0.5752], ["O", 0.4277, 0.8053, 0.4346], ["Si", 0.5386, 0.4817, 0.7712], ["Si", 0.2792, 0.0789, 0.1733], ["O", 0.0098, 0.8855, 0.1957], ["O", 0.4091, 0.8535, 0.0535], ["O", 0.1277, 0.4432, 0.9262], ["Hf", 0.4489, 0.4708, 0.3006], ["O", 0.8906, 0.0711, 0.4293], ["Si", 0.9411, 0.1732, 0.6878], ["O", 0.5646, 0.9926, 0.0855], ["O", 0.2293, 0.2032, 0.2387], ["O", 0.6991, 0.1537, 0.1092], ["O", 0.454, 0.4839, 0.6707], ["O", 0.1375, 0.9755, 0.8391], ["Si", 0.9713, 0.3675, 0.3858], ["Si", 0.5681, 0.1201, 0.5544], ["O", 0.1727, 0.7251, 0.183], ["O", 0.7383, 0.2912, 0.9261], ["O", 0.8274, 0.8733, 0.5104], ["O", 0.9573, 0.8498, 0.8857], ["O", 0.6619, 0.3747, 0.201], ["O", 0.687, 0.1564, 0.4934], ["Si", 0.8186, 0.3771, 0.9897], ["O", 0.0305, 0.2792, 0.2884], ["O", 0.4806, 0.4972, 0.8961], ["O", 0.6431, 0.8278, 0.7369], ["O", 0.1842, 0.9086, 0.333], ["O", 0.1952, 0.9736, 0.1378], ["O", 0.3713, 0.759, 0.858], ["Si", 0.6179, 0.1026, 0.0184], ["Si", 0.1688, 0.968, 0.4567], ["O", 0.3856, 0.0129, 0.2272], ["O", 0.4836, 0.9513, 0.8507], ["O", 0.573, 0.7536, 0.9295], ["O", 0.9211, 0.4041, 0.9054], ["O", 0.189, 0.113, 0.6796], ["O", 0.3326, 0.1318, 0.06], ["O", 0.1203, 0.278, 0.0762], ["Hf", 0.6864, 0.2098, 0.7958], ["Si", 0.9021, 0.8022, 0.1898], ["O", 0.7475, 0.5002, 0.0303], ["Hf", 0.4023, 0.3734, 0.552], ["O", 0.5222, 0.2089, 0.9939], ["O", 0.0306, 0.2424, 0.6082], ["O", 0.1584, 0.7707, 0.9257], ["O", 0.9014, 0.4624, 0.318], ["O", 0.6284, 0.5917, 0.7643], ["O", 0.2766, 0.9365, 0.5266], ["O", 0.1936, 0.2076, 0.8782], ["O", 0.736, 0.5917, 0.2324], ["O", 0.5252, 0.6151, 0.3488], ["Si", 0.2022, 0.5959, 0.2376], ["Si", 0.751, 0.2602, 0.1805], ["Si", 0.8037, 0.1838, 0.4225], ["Si", 0.5465, 0.9309, 0.7283], ["O", 0.8208, 0.2361, 0.7044], ["O", 0.4952, 0.3658, 0.4122], ["Si", 0.4725, 0.92, 0.1553], ["Si", 0.1767, 0.5215, 0.4582], ["O", 0.3054, 0.4713, 0.4283], ["Si", 0.4043, 0.2513, 0.0521], ["O", 0.4523, 0.8877, 0.6449], ["Si", 0.8508, 0.5915, 0.2966], ["O", 0.8129, 0.8525, 0.2868], ["O", 0.1585, 0.4545, 0.2103], ["O", 0.3349, 0.5718, 0.2119], ["Si", 0.4104, 0.916, 0.5233], ["O", 0.0008, 0.1573, 0.8037], ["O", 0.2383, 0.6014, 0.7824], ["Si", 0.0856, 0.8434, 0.8405], ["O", 0.8534, 0.315, 0.1045], ["O", 0.5981, 0.3497, 0.7624], ["O", 0.1601, 0.6218, 0.3659], ["O", 0.6415, 0.8062, 0.4159], ["O", 0.5452, 0.5485, 0.1331], ["O", 0.7824, 0.7149, 0.8699], ["O", 0.0726, 0.4282, 0.451], ["Si", 0.886, 0.7454, 0.9448], ["O", 0.9391, 0.6654, 0.221], ["O", 0.0348, 0.5364, 0.756], ["O", 0.6723, 0.068, 0.8981], ["Si", 0.1357, 0.3072, 0.2065], ["Si", 0.2642, 0.6819, 0.8927], ["Hf", 0.4104, 0.5098, 0.0427], ["O", 0.3202, 0.3464, 0.9856], ["O", 0.0957, 0.7651, 0.7225], ["O", 0.2867, 0.6073, 0.9997], ["Si", 0.7749, 0.8018, 0.4077], ["O", 0.9181, 0.0362, 0.6411], ["O", 0.6003, 0.0575, 0.6765], ["O", 0.4942, 0.0246, 0.4851], ["O", 0.5243, 0.8239, 0.2359], ["Si", 0.1845, 0.3202, 0.9646]]}, "run_times": ["r²SCAN and HSE06 on the channel's crystal in our DFT code (8 atoms): 9 s on 16 vCPUs (AMD EPYC).", "melt, quench and vibrations of the glass with PET-MAD, 6 runs (114 atoms): 2,569 to 2,647 s each on 4 vCPUs (AMD EPYC).", "r²SCAN relaxation of the glass in our DFT code, 6 runs (114 atoms): 123 to 323 s each on 16 vCPUs (AMD EPYC, Intel Xeon).", "levels of the glass in our DFT code, once with HSE06 and twice with dielectric-dependent PBE0, 6 runs (114 atoms): 223 to 369 s each on 16 vCPUs (AMD EPYC, Intel Xeon).", "melt and quench of the insulator on the channel with PET-MAD, 10 runs (240 atoms): 1,076 to 1,495 s each on 16 vCPUs (AMD EPYC).", "r²SCAN relaxation of the stack in our DFT code, 10 runs (240 atoms): 80 to 265 s each on 16 vCPUs (AMD EPYC, Intel Xeon)."]}